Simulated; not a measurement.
{"formula": "Mg2GaSbO6", "space_group": "R3", "property": "band gap", "method": {"name": "HSE06, without phonons or spin–orbit coupling, but for the values that name the coupling", "program": "dft"}, "notes": ["HSE06's band edges were sought on its k-mesh, at points where the ground state's bands lie at or near their edges, and where its own levels pointed to a narrower gap. So a place that symmetry doesn't fix is usually taken from those bands, and is only rough.", "The change that spin–orbit coupling makes to the gap is from HSE06 made self-consistent with it.", "Coordinates of k are in the reciprocal axes of the conventional cell."], "structure": {"cell": {"a": 5.124, "c": 13.675}, "sites": [["Mg", "3a", 0, 0, 0], ["Mg", "3a", 0, 0, 0.497], ["Ga", "3a", 0, 0, 0.2114], ["Sb", "3a", 0, 0, 0.7055], ["O", "9b", 0.0425, 0.6858, 0.2749], ["O", "9b", 0.0426, 0.3545, 0.7745]], "relaxed_in": "r²SCAN", "starting_structure": "a calculated one, made by putting other elements into a structure from the Materials Project or the Crystallography Open Database and relaxing it with the learned potential PET-OMat"}, "values": {"band_gap_eV": 4.46, "gap_type": "indirect", "valence_top_at": "near k = (0.15, 0.15, 0)", "conduction_bottom_at": "Γ", "least_direct_gap_eV": 4.61, "least_direct_gap_at": "Γ", "band_gap_with_spin_orbit_eV": 4.46, "least_direct_gap_with_spin_orbit_eV": 4.6}, "ground_state": {"method": "r²SCAN", "program": "dft", "energy_above_hull_meV_per_atom": 28, "band_gap_eV": 3.44, "band_gap_with_spin_orbit_eV": 3.44, "magnetic_order": "none"}, "notes_on_the_results": {"on_the_method": {"known_error": "In our tests on crystals other than halides to which it gave 4 to 6 eV, HSE06 missed 14 measured band gaps by 0.4 eV on average, nearly always too narrow, and 28 edges of absorption by as much, either way."}}, "run_times": {"this_property": ["HSE06 single point with band energies, 2 runs (10 atoms): 10 s (4×4×4 k-mesh, bands at 2 k-points) and 11 s (50 k-points, bands at 1 k-point) on 16 vCPUs (AMD EPYC).", "HSE06+SOC single point with band energies (10 atoms, 50 k-points, bands at 1 k-point): 73 s on 16 vCPUs (AMD EPYC).", "Together these used 25 vCPU-minutes."]}}